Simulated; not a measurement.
{"formula": "Ce5Th3N8", "space_group": "R-3m", "property": "Bader charges", "method": {"name": "r²SCAN, with Bader's analysis of the density", "program": "our DFT code", "known_error": "In our tests on over 100 crystals, our DFT code's and VASP's mean charges of an element differed by 0.01 e in the median, and by about 0.3 e at most, in perchlorates, where our DFT code's match a calculation with all the electrons."}, "notes": ["A Bader charge is not an oxidation state: in a salt it's usually smaller, and in an alloy it also counts how the atoms share the space.", "Our own script averages the atoms' charges, and gives any maximum of the density on a bond between two like atoms of a non-metal or metalloid to those atoms.", "Electrons between the atoms, as in an electride, count as an atom's unless the density has a maximum there.", "The values leave out spin–orbit coupling.", "The remaining notes are on the crystal's structure and ground state.", "r²SCAN leaves the 4f electron of trivalent Ce at the Fermi level, which can make an insulator a metal. A partly filled 4f shell has several states in r²SCAN, and a calculation can end in one that is up to 0.1 eV per atom above the lowest.", "r²SCAN can give a metal moments that are too large, or that the real one lacks, and can choose the wrong order."], "caution": "The crystal's structure or ground state is in some doubt; see the notes after the results.", "structure": {"cell": {"a": 7.273, "c": 17.75}, "sites": [["Ce", "3a", 0, 0, 0], ["Ce", "3b", 0, 0, 0.5], ["Ce", "9d", 0.5, 0, 0.5], ["Th", "9e", 0.5, 0, 0], ["N", "6c", 0, 0, 0.2528], ["N", "18h", 0.1686, 0.8314, 0.0814]], "relaxed_in": "r²SCAN", "starting_structure": "a calculated one from the Alexandria database"}, "values": {"mean_charges_e": {"Ce": 1.68, "Th": 2.12, "N": -1.85}, "mean_basin_volumes_Å3": {"Ce": 18.8, "Th": 19.6, "N": 14.8}}, "ground_state": {"method": "r²SCAN", "program": "our DFT code", "energy_above_hull_meV_per_atom": 2, "magnetic_order": "ferromagnetic", "kind_of_order_is_decided_in_this_method": false}, "notes_on_the_results": {"notes": ["The remaining notes are on the crystal's structure and ground state.", "The magnetic order is undecided, since the lowest states are too close to rank with confidence."]}, "run_times": {"this_property": ["Our DFT code, r²SCAN single point with Bader charges (16 atoms, 400 k-points, spin-polarised): 51 s on 16 vCPUs (AMD EPYC)."]}}